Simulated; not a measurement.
{"formula": "Mn5CrO8", "space_group": "C2/m", "property": "relaxed structure and formation energy", "method": {"name": "r²SCAN+U (U = 1.7 eV on Mn and 1 eV on Cr)", "program": "dft", "known_error": "On oxides and halides with a U in our tests, it missed measured formation enthalpies by 0.03 eV per atom and volumes by 1% on average. Its competing phases and elements may have used any of our builds. Put on one zero, their energies agreed within 0.13 meV per atom in nine of ten, but about one magnetic run in fifty ended in another state."}, "notes": ["A learned potential took the relaxation's first steps, and DFT finished it. No distortion of lower symmetry was looked for, except any that an order of spins or orbitals brings, so the crystal may be unstable against one.", "The hull is built from a list of measured and predicted phases of these elements, in the same method. Most of those were relaxed by a learned potential and then loosely by DFT, which in a few left the potential's cell as it was.", "The energies of the metals with a U, and of O₂, F₂ and Cl₂, each have a shift that is fitted to measured formation enthalpies.", "A label such as Mn1 counts that element's sites, in the structure's order.", "The formation energy is relative to Mn's fitted energy, Cr's fitted energy and O₂'s fitted energy.", "Our list of phases has no other structure of this formula, so none was compared.", "The relaxed crystal is itself among the listed phases, one from the Materials Project.", "Its gap is called direct or indirect in the zone of the magnetic cell, which is twice as large as the crystal's primitive cell and folds its bands.", "In our tests on oxides, the gap in r²SCAN with a U missed measured ones by 0.5 eV on average, and was about as often too wide as too narrow.", "r²SCAN+U can choose the wrong magnetic order, or give one to a crystal that really has none."], "caution": "Some of these results are doubtful; see the notes after them.", "structure": {"cell": {"a": 10.77, "b": 5.831, "c": 5.86, "beta": 122.26}, "sites": [["Mn", "2a", 0, 0, 0], ["Mn", "4f", 0.25, 0.25, 0.5], ["Mn", "4i", 0.3718, 0, 0.1162], ["Cr", "2c", 0, 0, 0.5], ["O", "4i", 0.2238, 0, 0.6999], ["O", "4i", 0.2486, 0, 0.2841], ["O", "8j", 0.0056, 0.2236, 0.2495]], "relaxed_in": "r²SCAN+U (U = 1.7 eV on Mn and 1 eV on Cr)", "before_relaxation": {"source": "a calculated one from the Materials Project", "space_group": "C2/m", "cell": {"a": 10.749, "b": 5.851, "c": 5.876, "beta": 122.77}, "sites": [["Mn", "2a", 0, 0, 0], ["Mn", "4f", 0.25, 0.25, 0.5], ["Mn", "4i", 0.3718, 0, 0.1168], ["Cr", "2c", 0, 0, 0.5], ["O", "4i", 0.2233, 0, 0.7027], ["O", "4i", 0.251, 0, 0.2864], ["O", "8j", 0.0051, 0.2236, 0.248]]}}, "values": {"formation_energy_eV_per_atom": -2.119, "energy_above_hull_meV_per_atom": 12, "band_gap_eV": 1.17, "gap_is_direct": false, "least_direct_gap_eV": 1.21, "density_g_per_cm3": 4.85, "volume_Å3_per_atom": 11.11, "magnetic_order": "antiferromagnetic", "kind_of_order_is_decided_in_this_method": false, "net_moment_μB_per_formula_unit": 0.0, "dimensions_of_bonding": 3, "is_polar": false, "nearest_neighbours_Å": {"Mn–O": 1.93, "Cr–O": 1.99}, "neighbours": {"Mn1 and Mn2": "6 O (4 at 1.93 to 1.98 and 2 at 2.23 to 2.28 Å) [MnO₆ octahedron, uneven bonds, angles 81 to 99°]", "Mn3": "4 O (2 at 2.02, 1 at 2.03 and 1 at 2.08 Å) [MnO₄ tetrahedron, angles 106 to 113°]", "Cr": "6 O (4 at 1.99 and 2 at 2.04 Å) [CrO₆ octahedron, angles 82 to 98°]", "O1": "3 Mn (2 at 1.98 and 1 at 2.08 Å) and 1 Cr at 2.04 Å", "O2": "4 Mn (2 at 1.93, 1 at 2.03 and 1 at 2.28 Å)", "O3": "3 Mn (1 at 1.94, 1 at 2.02 and 1 at 2.23 Å) and 1 Cr at 1.99 Å"}, "shortest_distances_of_other_pairs_Å": {"Mn–Mn": 2.92, "Mn–Cr": 2.93}, "lowest_mixture_of_other_formulas": [{"formula": "Mn3O4", "space_group": "I4_1/amd", "share_of_atoms": 0.75, "formation_energy_eV_per_atom": -2.061}, {"formula": "MnCr2O4", "space_group": "Fd-3m", "share_of_atoms": 0.25, "formation_energy_eV_per_atom": -2.337, "structure_is_from": "the Materials Project"}], "energy_above_that_mixture_meV_per_atom": 12}, "notes_on_the_results": {"notes": ["Through their 6 O, Mn1 and Mn2 each share edges with 4 Mn and 2 Cr, and corners with 6 Mn (Mn–O–Mn 116 to 123°). Through its 4 O, Mn3 shares corners with 9 Mn (Mn–O–Mn 116 to 123°) and 3 Cr. Through its 6 O, Cr shares edges with 6 Mn, and corners with 6 Mn.", "The magnetic order is undecided, since the lowest states are too close to rank with confidence.", "The gap depends on the order: in r²SCAN+U and on the same k-points, another state, with a net moment of 1.0 μB per formula unit, has a gap that is 0.16 eV narrower.", "Occupations of the d shells' natural orbitals, out of 1 for each spin, with U = 1 eV on Cr and 1.7 eV on Mn: Mn1, majority 1.00 × 2, 0.99, 0.98, 0.49 and minority 0.25, 0.14, 0.08, 0.07, 0.06; Mn2, majority 1.00 × 3, 0.98, 0.47 and minority 0.24, 0.15, 0.08, 0.07, 0.05; Mn3, majority 1.00, 0.99 × 2, 0.98, 0.97 and minority 0.08 × 2, 0.07, 0.04, 0.03; Cr, majority 0.98 × 3, 0.31, 0.29 and minority 0.25, 0.23, 0.10, 0.09 × 2.", "The electrons with a U may settle in several states, and this is the lowest that a search found in this cell."]}, "run_times": {"relaxation_and_ground_state": ["r²SCAN+U single point, 17 runs (spin-polarised): from 16 s (14 atoms, 60 k-points) to 29 s (14 atoms, 5×5×5 k-mesh, light settings) on 4 vCPUs (AMD EPYC), summing to 5.7 min.", "r²SCAN+U single point, 16 runs (spin-polarised): from 8 s (14 atoms, 5×5×5 k-mesh, light settings) to 40 s (14 atoms, 256 k-points) on 16 vCPUs (AMD EPYC), summing to 4.7 min.", "r²SCAN+U search for the lowest filling of the orbitals, 2 runs (spin-polarised, light settings): 16 s (28 atoms, 8 k-points) and 54 s (14 atoms, 16 k-points) on 4 vCPUs (AMD EPYC).", "r²SCAN+U relaxation, 5 runs (spin-polarised): from 16 s (14 atoms, 4×4×4 k-mesh, 7 steps) to 31 s (14 atoms, 5×5×5 k-mesh, 8 steps) on 16 vCPUs (AMD EPYC), summing to 2.0 min.", "r²SCAN+U single point with band energies, 3 runs (28 atoms, 128 k-points, spin-polarised): from 42 s (bands at 20 k-points) to 72 s (bands at 36 k-points) on 16 vCPUs (AMD EPYC), summing to 3.0 min.", "Together these used 3.1 vCPU-hours."]}}